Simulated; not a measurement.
{"formula": "MgNi2O3(O2)", "space_group": "Cmcm", "property": "orbital make-up of the electronic states", "method": {"name": "r²SCAN+U (U = 2.4 eV on Ni), with Löwdin's projections of the states", "program": "our DFT code", "known_error": "In our tests on eleven compounds of Cr to Ni, VASP's U, which acts on other orbitals than our DFT code's, gave the d states 1 to 9 points more of the valence edge, in one made the lowest empty state another band's, and moved the d states' centre up by up to 0.4 eV and the anion's p down by up to 0.6 in the five where those were compared, while another choice of orbitals often changes a share by 10 to 60% of itself."}, "notes": ["Our DFT code projects the states on free atoms' orbitals, made orthogonal by Löwdin's method, and our own script averages over energy, so counts and shares are approximate.", "A shell's centre is the mean energy of the middle 80% of its filled states, over all its element's atoms, and its marks are the means around their 10% and 90% points. Its count includes its share of the bonds, so a formally empty shell has one too.", "What a shell has below the lowest energy that is counted, as in the 2s bands of N, O and F, is left out, so its count can be short.", "Energies are from the Fermi level, and states are counted down to −12 eV. A shell may have gaps between its marks, so its centre is a mean and needn't be a level. Weight in a distant band can pull a mark far out, and the centre too.", "The U lowers the filled states of the shell that it acts on and raises the empty ones, so these figures depend on its size.", "Densities of states are of both spins, and are converged to about 5%, except beside narrow peaks and in dips. Those at the Fermi level are averaged over about 0.1 eV, so beside a steep edge they take in its tail.", "The rest of the states lies in shells that aren't named, such as most elements' outer s, or in no orbital, as between the atoms. Most metals' empty p shells aren't projected on, so their neighbours' counts and shares take in part of that weight.", "The remaining notes are on the crystal's structure and ground state.", "The crystal's O₂ or O₃ groups have unpaired electrons, which r²SCAN+U spreads into a band. The superoxides of K, Rb and Cs are really insulators (Kováčik et al., 2012, arXiv:1206.1423), and this crystal may well be one too.", "r²SCAN+U can choose the wrong magnetic order, or give one to a crystal that really has none."], "caution": "The crystal's structure or ground state is in some doubt; see the notes after the results.", "structure": {"cell": {"a": 3.842, "b": 10.577, "c": 10.377}, "sites": [["Mg", "4c", 0, 0.1022, 0.25], ["Ni", "8f", 0, 0.2603, 0.597], ["O", "4c", 0, 0.6402, 0.25], ["O", "8f", 0, 0.0913, 0.6857], ["O", "8f", 0, 0.208, 0.0804]], "relaxed_in": "r²SCAN+U (U = 2.4 eV on Ni)", "starting_structure": "a calculated one from the Alexandria database"}, "values": {"filled_shells": {"Ni 3d": {"electrons_per_atom": 8.1, "centre_eV": -3.83, "lower_mark_eV": -6.1, "upper_mark_eV": -1.7}, "O 2p": {"electrons_per_atom": 4.8, "centre_eV": -4.18, "lower_mark_eV": -7.8, "upper_mark_eV": -1.5}}, "states_at_the_fermi_level_per_eV_per_atom": 0.14, "mean_states_per_eV_per_atom_in_ranges_from_the_fermi_level": {"−1.5 to 0 eV": 0.26, "−0.3 to 0 eV": 0.11, "0 to 0.3 eV": 0.39, "0 to 1.5 eV": 0.17}, "shares_at_the_fermi_level_percent": {"O 2p": 66, "Ni 3d": 31, "the rest": 4}, "states_at_the_fermi_level_per_eV_per_atom_of_its_element": {"Ni 3d": 0.17, "O 2p": 0.14}}, "ground_state": {"method": "r²SCAN+U", "program": "our DFT code", "energy_above_hull_meV_per_atom": 179, "magnetic_order": "antiferromagnetic", "kind_of_order_is_decided_in_this_method": false}, "notes_on_the_results": {"notes": ["Within 1.5 eV of the Fermi level the density of states, per eV and atom and averaged over about 0.1 eV, is highest (0.73) at the lower end of that range. Within 1.5 eV of the Fermi level it is lowest (0.000) at +1.45 eV.", "The remaining notes are on the crystal's structure and ground state.", "Another structure of this formula, one from the Materials Project in space group P2_1/m, lies 9 meV per atom below the crystal.", "The magnetic order is undecided, since the lowest states are too close to rank with confidence.", "The electrons with a U may settle in several states, and this is the lowest that a search found in this cell."]}, "run_times": {"this_property": ["Our DFT code, r²SCAN+U single point with density of states (32 atoms, 144 k-points, 833-point k-mesh for the density of states, spin-polarised): 3.4 min on 16 vCPUs (AMD EPYC)."]}}